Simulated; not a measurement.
{"formula": "RbTlZnI4", "space_group": "P2_1/m", "property": "orbital make-up of the electronic states", "method": {"name": "r²SCAN+rVV10, with Löwdin's projections of the states", "program": "our DFT code", "known_error": "In our tests on 61 crystals, our DFT code and VASP agreed within 0.05 eV on a centre and 1 point on a share nine times in ten, but another choice of orbitals often changes a share by 10 to 60% of itself, and typically moves a centre by 0.1 eV, or by 0.3 for an early metal's d and 0.7 for a metal's p."}, "notes": ["Our DFT code projects the states on free atoms' orbitals, made orthogonal by Löwdin's method, and our own script averages over energy, so counts and shares are approximate.", "A shell's centre is the mean energy of the middle 80% of its filled states, over all its element's atoms, and its marks are the means around their 10% and 90% points. Its count includes its share of the bonds, so a formally empty shell has one too.", "In our tests against measurement (in arXiv:1505.05245 and arXiv:2007.11150), r²SCAN put the d states of Zn and Cd 1.6 to 3.2 eV too high.", "Energies are from the valence-band top, and states are counted down to −17 eV. A shell may have gaps between its marks, so its centre is a mean and needn't be a level. Weight in a distant band can pull a mark far out, and the centre too.", "The shares of the highest filled and the lowest empty state are means over any states that are degenerate with them. Those within 0.3 eV can differ, since a flatter band nearby can outweigh that state.", "These states are calculated without spin–orbit coupling, which would split I 5p, Rb 4p and Tl 6p.", "The remaining notes are on the crystal's structure and ground state.", "Without spin–orbit coupling, the gap in r²SCAN+rVV10 of a halide of Tl or Pb is typically about 10% too narrow.", "With spin–orbit coupling a gap in r²SCAN+rVV10 is usually too narrow, so it needn't be nearer the real one than the gap without."], "caution": "Some of these results are doubtful; see the notes after them.", "values": {"filled_shells": {"Rb 4p": {"electrons_per_atom": 6.0, "centre_eV": -9.91, "lower_mark_eV": -10.0, "upper_mark_eV": -9.9}, "Tl 6s": {"electrons_per_atom": 2.0, "centre_eV": -3.91, "lower_mark_eV": -4.7, "upper_mark_eV": -0.7}, "Tl 6p": {"electrons_per_atom": 0.9, "centre_eV": null, "lower_mark_eV": null, "upper_mark_eV": -0.8}, "Zn 3d": {"electrons_per_atom": 10.0, "centre_eV": -6.01, "lower_mark_eV": -6.1, "upper_mark_eV": -5.9}, "I 5p": {"electrons_per_atom": 5.5, "centre_eV": -1.19, "lower_mark_eV": -3.1, "upper_mark_eV": -0.3}}, "shares_within_0.3_eV_of_the_valence_band_top_percent": {"I 5p": 93, "Tl 6s": 3, "Zn 3d": 1, "Tl 6p": 1, "the rest": 1}, "shares_within_0.3_eV_of_the_conduction_band_bottom_percent": {"Tl 6p": 45, "I 5p": 15, "the rest": 40}, "shares_of_the_highest_filled_state_percent": {"I 5p": 97, "Zn 3d": 2, "the rest": 1}, "shares_of_the_lowest_empty_state_percent": {"Tl 6p": 46, "I 5p": 13, "Tl 6s": 1, "the rest": 40}}, "structure": {"cell": {"a": 7.582, "b": 7.952, "c": 9.891, "beta": 109.3}, "sites": [["Rb", "2e", 0.1985, 0.25, 0.0404], ["Tl", "2e", 0.2736, 0.25, 0.5795], ["Zn", "2e", 0.7895, 0.25, 0.2173], ["I", "2e", 0.574, 0.25, 0.3724], ["I", "2e", 0.6262, 0.25, 0.9386], ["I", "4f", -0.0194, 0.0055, 0.7134]], "relaxed_in": "r²SCAN+rVV10", "starting_structure": "a calculated one from the Alexandria database"}, "ground_state": {"method": "r²SCAN+rVV10", "program": "our DFT code", "energy_above_hull_meV_per_atom": 7, "magnetic_order": "none"}, "notes_on_the_results": {"notes": ["Part of Tl 6p lies far down, among the s bands, which pull its lower mark down to −11.7 eV, and can pull its centre too, which comes out at −3.38 eV, so neither is given as a value.", "The highest energy at which Rb 4p holds most of the states is −9.85 eV, and the next band begins 3.75 eV above that.", "The rest of the states lies in shells that aren't named, such as most elements' outer s, or in no orbital, as between the atoms. At the conduction-band bottom it is so large that the named shells are a poor description. Most metals' empty p shells aren't projected on, so their neighbours' counts and shares take in part of that weight."]}, "run_times": {"this_property": ["Our DFT code, r²SCAN+rVV10 single point with density of states (14 atoms, 48 k-points, 336-point k-mesh for the density of states): 80 s on 16 vCPUs (Intel Xeon)."]}}